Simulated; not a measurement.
{"material": "P4/mmm CoPt(001) on P4/mmm CuAu(001)", "family": "joints between two conductors", "design": {"substrate": "CuAu", "film": "CoPt", "fit": 1}, "method": "One abrupt interface between two stoichiometric slabs in vacuum, at 0 K, with the film strained to the substrate. Indices are on the axes of each space group's standard setting. Each crystal was relaxed beforehand in r²SCAN+rVV10 in VASP. The learned potential PET-MAD ranked its faces and endings, and with D3 chose the arrangement, and but for magnetic metals and some other magnets set the film's thinning and inner displacements and each slab's far face, which DFT holds as they are. r²SCAN+rVV10 in our DFT code (PAW, 480 eV, dipole correction) relaxed up to 6 Å on each side of the interface, and the same atoms of each slab alone, for up to three pairs of endings. The values are those of the pair with the highest work of separation less the cost of its two cuts, which is the potential's less what the bare slabs gain in DFT.", "check_against_measurements": {"summary": "The works were compared with published values for 30 pairs. The 6 pairs of solid elements, whose values rest on estimated surface energies, were 0.27 J/m² off (root mean square), but the 24 of a metal on a carbide, nitride or boride, mostly measured as liquid drops and then raised by 28% (the median by which the solid metals' calculated surface energies exceed their liquids' measured surface tensions), were 1.3 J/m² too high on average, and their differences hardly beat predicting none (1.15 against 1.26 J/m²). The work functions of 41 faces, nearly all of elements, were 0.31 eV off, and 0.11 eV too low on average. Works between other compounds, and the distance, are unchecked. About a fifth of the library was added after this comparison: most of its magnets, ordered alloys and semimetals, every crystal of over 24 atoms, and those with Pr, Nd or a noble gas.", "properties": {"work of separation": {"bar": "missed, with an error in a change of 1.18 J/m², against a bar of 0.45 and 1.44 for predicting no change", "least_change_taken_as_resolved": "1.45 J/m²"}, "contact potential": {"bar": "missed, with an error in a change of 0.41 eV, against a bar of 0.30 and 0.82 for predicting no change", "least_change_taken_as_resolved": "0.45 eV"}}}, "warnings": ["Nothing tests how far the two crystals would react in time, or whether this interface could be grown. Other faces, endings or oxygen contents can give very different values."], "caution": "Some of these results are doubtful; see the notes after them.", "substrate": {"formula": "CuAu", "space_group": "P4/mmm", "face": "(001)", "cells_in_the_ending": 1, "outer_planes_before_relaxing": "Cu, Au at 1.7 Å", "on_the_relaxed_bare_face": "each element's outermost atom lies at a depth of 0.0 Å for Cu and 1.4 Å for Au", "bare_work_function_eV": 4.4}, "film": {"formula": "CoPt", "space_group": "P4/mmm", "face": "(001)", "cells_in_the_ending": 1, "outer_planes_before_relaxing": "Co, Pt at 1.9 Å", "on_the_relaxed_bare_face": "each element's outermost atom lies at a depth of 0.0 Å for Co and 1.9 Å for Pt", "note": "The lattice lengths are the unstrained crystal's, and the bare levels the strained film's.", "bare_work_function_eV": 4.68}, "fit": "5 cells of CoPt(001) on 4 of CuAu(001), with [2-10] along [100], in 33.6 Å² and 72 atoms; the film is strained by −3.0% and −3.0% in the plane and +3.3% along its normal", "values": {"work_of_separation_J_per_m2": 3.9, "shortest_distance_across_A": 2.47, "contact_potential_eV": 0.28}, "standard_errors": {"work_of_separation_J_per_m2": 0.15, "contact_potential_eV": 0.27, "shortest_distance_across_A": 0.03}, "definitions": {"work_of_separation_J_per_m2": "The energy to part the interface into two relaxed slabs, with the film still strained.", "shortest_distance_across_A": "The shortest distance between an atom of the substrate and one of the film.", "contact_potential_eV": "The film's work function less the substrate's, on the bare faces that join.", "standard_errors": "Rough allowances for tied endings, a field in a slab, charge in r²SCAN's bands or a semimetal's gap on the k-mesh. They aren't statistical, and leave out the method's own error."}, "search": ["the learned potential PET-MAD, with D3's dispersion, relaxed 32 placings of 4 pairs of endings, and has a work of separation of 4.76 J/m² for this one", "CuAu ends, before relaxing and in one cell of its face, in Cu, Au at 1.7 Å", "CoPt ends, before relaxing and in one cell of its face, in Co, Pt at 1.9 Å", "the potential has no spin, and was given Ni in place of Co", "in the search, ferromagnetic CoPt kept its bulk's structure throughout"], "other_endings": ["in the same DFT with CoPt ending in Pt, Co at 1.9 Å, which ranks 0.01 J/m² behind: contact potential +0.81 eV and work of separation 3.59 J/m², with a bare work function of 5.22 eV for CoPt and Pt–Cu nearest across (its joined cell's furthest atom, of Cu, moved 0.74 Å)", "in the same DFT with CuAu ending in Au, Cu at 1.7 Å, which ranks 0.90 J/m² behind: contact potential −0.33 eV and work of separation 3.01 J/m², with a bare work function of 5.01 eV for CuAu and Co–Au nearest across (its joined cell's furthest atom, of Au, moved 0.29 Å)", "another pair of endings ties with the first, in this ranking or in the potential's alone, so its values could have come first"], "bonding": "shortest distance across 2.47 Å (Co–Cu, the film's atom first); contacts within 1.17 times their covalent radii and 0.7 Å of both atoms' shortest: Co–Cu 47.6 per nm² at 2.47–2.52 Å, Co–Au 11.9 per nm² at 2.78 Å", "structure": {"cell_A": [[5.796, 0.0, 0.0], [0.0, 5.796, 0.0], [0.0, 0.0, 40.32]], "symbols": "Au Cu Au Cu Au Cu Au Cu Au Cu Au Cu Au Cu Au Cu Au Cu Au Cu Au Cu Au Cu Au Cu Au Cu Au Cu Au Cu Pt Co Pt Co Pt Co Pt Co Pt Co Pt Co Pt Co Pt Co Pt Co Pt Co Pt Co Pt Co Pt Co Pt Co Pt Co Pt Co Pt Co Pt Co Pt Co Pt Co", "substrate_atoms": 32, "positions_from_the_learned_potential_A": [[1.45, 1.45, 6.55], [5.8, 5.79, 8.2], [1.45, 1.45, 9.92], [0.0, 0.0, 11.63], [1.45, 1.45, 13.34], [0.03, 5.76, 15.04], [1.45, 1.45, 16.58], [0.26, 0.87, 18.72], [1.45, 4.34, 6.55], [5.8, 2.9, 8.2], [1.45, 4.35, 9.92], [0.0, 2.9, 11.63], [1.45, 4.35, 13.34], [0.03, 2.93, 15.04], [1.46, 4.36, 18.33], [4.95, 3.16, 18.72], [4.35, 1.45, 6.55], [2.9, 5.79, 8.2], [4.35, 1.45, 9.92], [2.9, 0.0, 11.63], [4.35, 1.45, 13.34], [2.87, 5.77, 15.03], [4.35, 1.45, 16.74], [3.77, 5.55, 18.72], [4.35, 4.34, 6.55], [2.9, 2.9, 8.2], [4.35, 4.35, 9.92], [2.9, 2.9, 11.63], [4.35, 4.35, 13.34], [2.87, 2.93, 15.04], [4.34, 4.35, 16.58], [2.65, 2.04, 18.72], [0.3, 0.88, 33.77], [0.88, 2.61, 31.85], [0.3, 0.88, 29.93], [0.88, 2.61, 28.02], [0.3, 0.88, 26.1], [0.88, 2.61, 24.18], [0.3, 0.88, 22.27], [0.88, 2.61, 20.35], [1.46, 4.35, 33.77], [2.04, 0.3, 31.85], [1.46, 4.35, 29.93], [2.04, 0.3, 28.02], [1.46, 4.35, 26.1], [2.04, 0.3, 24.18], [1.46, 4.35, 22.27], [2.04, 0.3, 20.35], [3.78, 5.51, 33.77], [4.36, 1.46, 31.85], [3.78, 5.51, 29.93], [4.36, 1.46, 28.02], [3.78, 5.51, 26.1], [4.36, 1.46, 24.18], [3.78, 5.51, 22.27], [4.36, 1.46, 20.35], [4.93, 3.19, 33.77], [5.51, 4.93, 31.85], [4.93, 3.19, 29.93], [5.51, 4.93, 28.02], [4.93, 3.19, 26.1], [5.51, 4.93, 24.18], [4.93, 3.19, 22.27], [5.51, 4.93, 20.35], [2.62, 2.04, 33.77], [3.2, 3.77, 31.85], [2.62, 2.04, 29.93], [3.2, 3.77, 28.02], [2.62, 2.04, 26.1], [3.2, 3.77, 24.18], [2.62, 2.04, 22.27], [3.2, 3.77, 20.35]], "relaxed_positions_A": [[1.45, 1.45, 6.55], [5.8, 5.79, 8.2], [1.45, 1.45, 9.92], [0.0, 0.0, 11.63], [1.45, 1.45, 13.34], [0.03, 5.76, 15.04], [1.45, 1.45, 16.57], [0.25, 0.86, 18.71], [1.45, 4.34, 6.55], [5.8, 2.9, 8.2], [1.45, 4.35, 9.92], [0.0, 2.9, 11.63], [1.45, 4.35, 13.34], [0.04, 2.93, 15.04], [1.46, 4.35, 18.29], [4.95, 3.15, 18.7], [4.35, 1.45, 6.55], [2.9, 5.79, 8.2], [4.35, 1.45, 9.92], [2.9, 0.0, 11.63], [4.35, 1.45, 13.34], [2.86, 5.77, 15.03], [4.35, 1.45, 16.73], [3.76, 5.56, 18.71], [4.35, 4.34, 6.55], [2.9, 2.9, 8.2], [4.35, 4.35, 9.92], [2.9, 2.9, 11.63], [4.35, 4.35, 13.34], [2.87, 2.93, 15.03], [4.34, 4.35, 16.57], [2.66, 2.05, 18.7], [0.3, 0.88, 33.78], [0.88, 2.61, 31.87], [0.3, 0.88, 29.95], [0.88, 2.61, 28.04], [0.3, 0.88, 26.12], [0.88, 2.61, 24.21], [0.3, 0.87, 22.3], [0.89, 2.62, 20.39], [1.46, 4.35, 33.78], [2.04, 0.3, 31.87], [1.46, 4.35, 29.95], [2.04, 0.3, 28.04], [1.46, 4.35, 26.12], [2.04, 0.3, 24.21], [1.46, 4.35, 22.31], [2.03, 0.29, 20.39], [3.78, 5.51, 33.78], [4.35, 1.46, 31.87], [3.78, 5.51, 29.95], [4.35, 1.46, 28.04], [3.78, 5.51, 26.12], [4.35, 1.46, 24.2], [3.77, 5.51, 22.3], [4.35, 1.46, 20.44], [4.93, 3.19, 33.78], [5.51, 4.93, 31.87], [4.93, 3.19, 29.95], [5.51, 4.93, 28.04], [4.93, 3.19, 26.12], [5.51, 4.93, 24.21], [4.94, 3.2, 22.3], [5.52, 4.92, 20.39], [2.62, 2.03, 33.78], [3.2, 3.77, 31.87], [2.62, 2.03, 29.95], [3.2, 3.77, 28.04], [2.62, 2.03, 26.12], [3.2, 3.77, 24.21], [2.61, 2.04, 22.3], [3.19, 3.78, 20.39]], "largest_force_eV_per_A": 0.04}, "notes_on_the_results": {"warnings": ["The joined cell has rearranged, moving an atom of Au in CuAu by 1.5 Å, and another search could end elsewhere.", "The calculated cell of CuAu differs in shape from its measured one by over 5%, so the fit and the strains may not be the real crystal's."]}, "run_times": ["structure search with the learned potential PET-MAD and D3 (72 atoms): 131 s on 16 vCPUs (AMD EPYC).", "r²SCAN+rVV10 relaxation of a slab in our DFT code, 5 runs (32 to 72 atoms): 37 to 1,251 s each on 16 vCPUs (AMD EPYC).", "r²SCAN+rVV10 single point of a slab in our DFT code, 7 runs (32 to 72 atoms): 42 to 3,111 s each on 16 vCPUs (AMD EPYC, Intel Xeon).", "r²SCAN+rVV10 relaxation of a slab in our DFT code, 2 runs (40 atoms): 443 to 1,325 s each on 16 vCPUs (AMD EPYC, Intel Xeon)."]}